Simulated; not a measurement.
{"step": "CHNH2* → NH2* + CH*", "face": "CsCl-type RuSi(110)", "about": "Part of a network of reactions for the thermal atomic layer deposition of RuSi on itself. The slab was cut from the crystal at rev-vdW-DF2's lattice (a = 2.931 Å), and is 6.3 Å thick, with its lowest 50% of atoms held and Ru and Si outermost. In rev-vdW-DF2 it had the lowest surface energy of 8 endings of 5 low-index faces that aren't polar, each in its smallest cell, at chemical potentials midway between those of the film's equilibria with its two neighbouring solids. In rev-vdW-DF2's tests of this slab with Cl, CO and an adatom, a finer k-mesh than the energies' moved an energy of adsorption by up to 0.03 eV (1.5%), a wider cell (where the site was the same) by 0.02 eV (1.1%), and more held layers by 0.04 eV (2.2%), where the percentages are of those energies' mean size. The film is taken to be this form of the crystal, though it may grow in another, or be amorphous.", "method": "Plane-wave PAW DFT in our DFT code. rev-vdW-DF2 made the structures and vibrations, from starts that learned potentials proposed, and r²SCAN+rVV10, optB88-vdW and RPBE are single points on those structures. optB88-vdW is close kin to rev-vdW-DF2, so their agreement shows little, and RPBE has no dispersion, so it binds large fragments too weakly. A star marks what is adsorbed. Each fragment is alone in its cell on a clean face, where a film that grows is crowded and rough. Energies are electronic, with no zero-point energy unless they say so. The slab is Ru32Si32, with its lowest 32 atoms held, in a cell of 0.97 nm² by 22.5 Å, with a dipole correction. Its k-mesh is 2×2 shifted for structures and 3×3 for energies, which are extrapolated from a Gaussian smearing of 0.2 eV. Each energy had a search for lower electronic states. rev-vdW-DF2's also tested for a magnet, and the other methods have spin only where it found one. Wavenumbers are with the slab held still, so by the reduced mass the stretch of a bond to one of its atoms is too low, by up to about half where that atom is much the lighter. Reactants and products are each at their lowest found, and apart, from runs that aren't among those timed here. Atoms count as bonded within 1.22 times the sum of their covalent radii plus 0.1 Å, and hollows of different stacking aren't told apart.", "search": "The learned potential PET-MAD began 18 scans and 40 guesses with the bonds half made, and refined the lowest, which it also tried at 24 other places. Another learned potential climbed from 32 copies of the lowest tops. DFT tried 4 of the lowest paths, and a lower one may exist. Moves between sites and conformers are taken to be faster than the step. One calculator jumped between all these structures, which is the likely cause of any warning on its trajectory's energy.", "known_errors": ["Against 15 barriers of small molecules on Ru, Rh, Ir and NiAl, derived from measurements (three are those of functionals that match molecular beams, one of them RPBE), the mean absolute error was 0.41 eV (46% of the mean size) in rev-vdW-DF2, 0.50 (55%) in r²SCAN+rVV10, 0.35 (39%) in optB88-vdW and 0.16 (18%) in RPBE. On average rev-vdW-DF2 put the 7 from the gas 0.56 eV (77%) too low, the 5 splittings on the surface 0.29 eV (31%) too low and the 3 recombinations 0.28 eV (22%) too high. In rev-vdW-DF2, 29 differences between them of over 0.2 eV (0.87 on average) were 58% off, and 86% had the right sign. So rev-vdW-DF2 missed our pass mark (0.2 eV and 25%, with differences under 50% off and 85% right in sign). RPBE met it. Trends between faces are barely tested. No measured case had a halogen, a precursor or a large ligand, or was on Mo or a silicide.", "A random 162 steps were searched again on PET-MAD alone, about three times as hard and from another seed. In rev-vdW-DF2 its top was over 0.1 eV lower (about 14% of a typical barrier) in 24, and that much higher in 11. Only 10 of the lower ones were converged saddles that lead to the products, and those were at most 0.5 eV lower.", "As a test of the program alone, VASP made r²SCAN+rVV10 single points on the same structures for 1099 steps of smaller fragments without spin. Its barriers differed from our DFT code's by a mean 0.004 eV (0.6% of their mean size), and by at most 0.03."], "outcome": "The top is a saddle that was converged on DFT's forces, with a negative curvature along its mode. DFT relaxations from its two sides gave the structures before and after it. Those could stop at 0.05 eV/Å, so either may be a shelf and no true minimum.", "top_above_the_reactants_eV": {"rev-vdW-DF2": 1.35, "r²SCAN+rVV10": 1.4, "optB88-vdW": 1.27, "RPBE": 1.56, "range": "0.29 eV, 21% of their mean size (0.13 eV without RPBE)"}, "reaction_energy_eV": {"rev-vdW-DF2": 0.05, "r²SCAN+rVV10": 0.0, "optB88-vdW": 0.0, "RPBE": 0.34, "range": "0.34 eV, of values near zero (0.05 eV without RPBE)", "signs": "too near zero to tell"}, "rates": {"about": "By transition-state theory, at kT/h over the highest in free energy of the top and the two sides, with no tunnelling, diffusion or count of equivalent paths. Where two fragments meet, a constant is per site, and is to be multiplied by both coverages. The adsorbate's atoms vibrate harmonically on a rigid slab, with imaginary modes and those under 50 cm⁻¹ raised to that, which understates the entropy of what is loosely bound.", "°C": [200, 300, 400], "forward": {"rev-vdW-DF2_zero_point_change_to_the_top_eV": -0.09, "rev-vdW-DF2_prefactor_over_the_top_at_300_°C_per_s": "7.7e+11", "log10_rate_constant_per_s": {"rev-vdW-DF2": [-1.6, 0.8, 2.5], "r²SCAN+rVV10": [-2.1, 0.3, 2.1], "optB88-vdW": [-0.8, 1.5, 3.1], "RPBE": [-3.8, -1.0, 0.9], "range": [3.0, 2.5, 2.2], "range_without_RPBE": [1.3, 1.2, 1.0]}}, "backward": {"rev-vdW-DF2_zero_point_change_to_the_top_eV": -0.03, "rev-vdW-DF2_prefactor_over_the_top_at_300_°C_per_s": "1.2e+13", "log10_rate_constant_per_s": {"rev-vdW-DF2": [-0.6, 1.8, 3.5], "r²SCAN+rVV10": [-1.6, 1.0, 2.8], "optB88-vdW": [-0.2, 2.1, 3.8], "RPBE": [0.4, 2.6, 4.2], "range": [2.0, 1.6, 1.4], "range_without_RPBE": [1.4, 1.1, 1.0]}}}, "in_rev-vdW-DF2": {"apart": {"CHNH2*": "C to 1 Ru", "CH*": "C to 2 Ru and 1 Si", "NH2*": "N to 1 Ru and 1 Si"}, "along_the_path": {"before": {"eV_against_the_top_on_the_structures_mesh": -0.71, "parting_C1–N3_Å": 1.5, "bonded": "C to 1 Ru and 1 Si; N to 1 Si"}, "top": {"eV_against_the_top_on_the_structures_mesh": 0.0, "parting_C1–N3_Å": 2.08, "bonded": "C to 1 Ru and 1 Si; N to 1 Si"}, "after": {"eV_against_the_top_on_the_structures_mesh": -1.02, "parting_C1–N3_Å": 3.42, "bonded": "C to 2 Ru and 1 Si; N to 1 Si"}}, "at_the_top": {"bonds_to_the_slab_Å": {"C1–Si(s)": [1.85], "C1–Ru(s)": [2.04], "N3–Si(s)": [1.84]}, "own_bonds_Å": {"C1–H2": 1.09, "N3–H4": 1.03, "N3–H5": 1.03}, "bader_charge_e": -1.39, "bader_charges_e": {"C1": -0.93, "H2": 0.07, "N3": -1.26, "H4": 0.36, "H5": 0.37}, "work_function_eV": {"clean": 5.14, "with_it": 4.41}, "d_band_centre_of_the_bonded_atoms_when_clean_eV": -1.33, "largest_move_of_a_slab_atom_Å": 0.39, "wavenumbers_cm-1": "435i 170 176 477 494 534 610 710 761 790 880 1488 3041 3311 3431", "structure_Å": "C1 0.00 0.00 1.25; H2 -0.02 -0.52 2.22; N3 0.25 1.89 2.09; H4 -0.52 2.26 2.65; H5 1.10 1.78 2.66; Si(s) -1.38 0.27 0.05; Ru(s) 1.51 0.10 -0.12; Si(s) 0.50 2.48 0.36"}}, "run_times": ["a search for a fragment's poses with the learned potential PET-MAD (69 atoms): 116 s on 16 vCPUs (AMD EPYC).", "a search for a step's saddles with the learned potential PET-MAD (69 atoms): 762 s on 16 vCPUs (AMD EPYC).", "rev-vdW-DF2 search for a saddle and its ends in our DFT code, with the learned potential PET-MAD choosing the steps, 2 runs (69 atoms): 393 to 623 s each on 16 vCPUs (Intel Xeon).", "rev-vdW-DF2 relaxation of a slab in our DFT code (64 atoms): 22 s on 16 vCPUs (AMD EPYC).", "rev-vdW-DF2 single point on a slab in our DFT code, with a search for lower electronic states, 3 runs (64 to 69 atoms): 13 to 596 s each on 16 vCPUs (AMD EPYC, Intel Xeon).", "r²SCAN+rVV10 single point on a slab in our DFT code, with a search for lower electronic states, 2 runs (64 to 69 atoms): 57 to 298 s each on 16 vCPUs (AMD EPYC, Intel Xeon).", "optB88-vdW single point on a slab in our DFT code, with a search for lower electronic states, 2 runs (64 to 69 atoms): 25 to 30 s each on 16 vCPUs (AMD EPYC).", "RPBE single point on a slab in our DFT code, with a search for lower electronic states, 2 runs (64 to 69 atoms): 15 to 21 s each on 16 vCPUs (AMD EPYC).", "searches for saddles and their ends with a learned potential, and not DFT (69 atoms): 18 s on one shared H100.", "rev-vdW-DF2 force constants of an adsorbate by finite differences in our DFT code (69 atoms): 447 s on 16 vCPUs (Intel Xeon)."]}